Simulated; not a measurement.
{"formula": "BiScO3", "space_group": "Pcca", "property": "spin–orbit splittings at the band edges", "method": {"name": "r²SCAN with spin–orbit coupling", "program": "dft", "known_error": "In our tests on 11 semiconductors with no atom heavier than tellurium, r²SCAN's split-off energies were typically 5% under the measured ones (in Carrier and Wei, arXiv:cond-mat/0403409), while its gaps are usually too narrow, and its spin splittings have had only one test against measurement (Sakano et al., arXiv:1205.3005)."}, "notes": ["The bands, and so the gap, were made self-consistent with spin–orbit coupling, with no atom moved.", "The crystal has an inversion, which with time reversal keeps every level twofold, so no band's spins are split.", "Coordinates of k are in the reciprocal axes of the conventional cell.", "The remaining notes are on the crystal's structure and ground state.", "With spin–orbit coupling a gap in r²SCAN is usually too narrow, so it needn't be nearer the real one than the gap without."], "structure": {"cell": {"a": 5.447, "b": 5.465, "c": 10.159}, "sites": [["Bi", "4d", 0.25, 0, 0.1102], ["Sc", "4e", 0.25, 0.5, 0.373], ["O", "4c", 0, 0.3669, 0.25], ["O", "8f", 0.0642, 0.2289, 0.9652]], "relaxed_in": "r²SCAN", "starting_structure": "a calculated one from the Open Quantum Materials Database"}, "values": {"r²SCAN_gap_without_the_coupling_eV": 2.79, "r²SCAN_gap_with_the_coupling_eV": 2.57, "valence_top_at": "zone-boundary point k = (0, 0.5, 0)", "conduction_bottom_at": "zone-boundary point k = (0, 0.5, 0)", "valence_spin_splitting_meV": 0, "valence_spin_splitting_coefficient_α_eV_Å": 0, "conduction_spin_splitting_meV": 0, "conduction_spin_splitting_coefficient_α_eV_Å": 0}, "ground_state": {"method": "r²SCAN", "program": "dft", "energy_above_hull_meV_per_atom": 89, "magnetic_order": "none"}, "notes_on_the_results": {"notes": ["Without the coupling, neither edge is a threefold level that lies clear of the other bands, so no split-off energy is given.", "The remaining notes are on the crystal's structure and ground state.", "Another structure of this formula, one from the Materials Project in space group C2/c, lies 64 meV per atom below the crystal.", "Without spin–orbit coupling, a wide gap in r²SCAN of an oxide of Bi is typically within about 10% of the measured edge of absorption."]}, "run_times": {"this_property": ["r²SCAN+SOC single point with band energies (20 atoms, 36 k-points, with a search for the band edges over many further k-points): 14 s on 16 vCPUs (AMD EPYC)."]}}